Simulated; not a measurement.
{"formula": "FeRh4Si2", "space_group": "R-3m", "property": "relaxed structure and formation energy", "method": {"name": "r²SCAN", "program": "dft", "known_error": "On magnetic metals in our tests, it missed measured formation enthalpies by 0.08 eV per atom and volumes by 2% on average. Its competing phases and elements may have used any of our builds. Put on one zero, their energies agreed within 0.13 meV per atom in nine of ten, but about one magnetic run in fifty ended in another state."}, "notes": ["A learned potential took the relaxation's first steps, and DFT finished it. No distortion of lower symmetry was looked for, except any that an order of spins or orbitals brings, so the crystal may be unstable against one.", "The hull is built from a list of measured and predicted phases of these elements, in the same method. Most of those were relaxed by a learned potential and then loosely by DFT, which in a few left the potential's cell as it was.", "In our tests the cohesive energies of 22 transition metals missed by 0.4 eV per atom on average, and a compound carries its elements' errors in proportion.", "The states at the Fermi level are averaged over about 0.1 eV.", "A label such as Rh1 counts that element's sites, in the structure's order.", "The formation energy is relative to ferromagnetic bcc Fe, fcc Rh and diamond Si.", "Our list of phases has no other structure of this formula, so none was compared.", "r²SCAN puts the magnetic metals Cr, Fe and Co too low in energy beside many of their compounds, so one that has been made can seem unstable, most of all where that element is among its competing phases. In our tests, the formation energies of CoSb, Co₂P, Zr₂Co, HfCo₂, FeGe, FeSi and Cr₃Si lay about 0.1 to 0.2 eV per atom above measured ones, but those of Pt's alloys with Cr or Fe (CrPt₃, FePt, FePt₃ and Fe₃Pt) lay about as far below.", "r²SCAN can give a metal moments that are too large, or that the real one lacks, and can choose the wrong order."], "caution": "Some of these results are doubtful; see the notes after them.", "structure": {"cell": {"a": 4.066, "c": 19.99}, "sites": [["Fe", "3a", 0, 0, 0], ["Rh", "6c", 0, 0, 0.1255], ["Rh", "6c", 0, 0, 0.3753], ["Si", "6c", 0, 0, 0.2455]], "relaxed_in": "r²SCAN", "before_relaxation": {"source": "a calculated one from the Alexandria database", "space_group": "R-3m", "cell": {"a": 4.098, "c": 20.181}, "sites": [["Fe", "3a", 0, 0, 0], ["Rh", "6c", 0, 0, 0.1256], ["Rh", "6c", 0, 0, 0.3756], ["Si", "6c", 0, 0, 0.2455]]}}, "values": {"formation_energy_eV_per_atom": -0.681, "energy_above_hull_meV_per_atom": 0, "cohesive_energy_eV_per_atom": 5.79, "band_gap_eV": 0.0, "states_at_fermi_level_per_eV_per_atom": 0.3, "unenhanced_sommerfeld_coefficient_mJ_per_K2_per_mol_of_atoms": 0.71, "density_g_per_cm3": 9.11, "volume_Å3_per_atom": 13.63, "magnetic_order": "ferromagnetic", "kind_of_order_is_decided_in_this_method": false, "net_moment_μB_per_formula_unit": 4.25, "dimensions_of_bonding": 3, "is_polar": false, "nearest_neighbours_Å": {"Rh–Si": 2.4, "Fe–Rh": 2.49}, "neighbours": {"Fe": "8 Rh (6 at 2.49 and 2 at 2.51 Å) and 6 Si at 2.93 Å", "Rh1": "4 Si (1 at 2.40 and 3 at 2.47 Å), 1 Fe at 2.51 Å and 6 Rh (3 at 2.87 and 3 at 2.88 Å)", "Rh2": "3 Fe at 2.49 Å, 4 Si (3 at 2.52 and 1 at 2.59 Å) and 6 Rh (3 at 2.88 and 3 at 2.89 Å)", "Si": "8 Rh at 2.40 to 2.59 Å and 3 Fe at 2.93 Å"}, "shortest_distances_of_other_pairs_Å": {"Si–Si": 3.93}, "lowest_mixture_of_other_formulas": [{"formula": "Rh3Si2", "space_group": "P-3m1", "share_of_atoms": 0.714, "formation_energy_eV_per_atom": -0.858, "structure_is_from": "the Materials Project"}, {"formula": "FeRh", "space_group": "Pm-3m", "share_of_atoms": 0.286, "formation_energy_eV_per_atom": -0.235, "structure_is_from": "the Materials Project"}], "energy_above_that_mixture_meV_per_atom": 0}, "notes_on_the_results": {"notes": ["The relaxed crystal is itself among the listed phases, one from Alexandria.", "The magnetic order is undecided, since the lowest states are too close to rank with confidence."]}, "run_times": {"relaxation_and_ground_state": ["The learned potential PET-OMat, first guess at the structure, which DFT may not use (7 atoms): 12 s on 4 vCPUs (AMD EPYC).", "r²SCAN single point, 11 runs: from 6 s (7 atoms, 108 k-points, spin-polarised) to 56 s (28 atoms, 128 k-points, spin-polarised, light settings) on 4 vCPUs, summing to 3.0 min.", "r²SCAN single point, 6 runs (spin-polarised): from 7 s (14 atoms, 196 k-points, light settings) to 41 s (28 atoms, 400 k-points) on 16 vCPUs (AMD EPYC), summing to 1.7 min.", "r²SCAN relaxation (7 atoms, 500 k-points, spin-polarised, 6 steps): 46 s on 4 vCPUs (Intel Xeon Platinum 8124M).", "r²SCAN relaxation, 2 runs (spin-polarised, 5 steps): 14 s (14 atoms, 256 k-points) and 23 s (28 atoms, 121 k-points) on 16 vCPUs (AMD EPYC).", "r²SCAN single point with band energies (7 atoms, 1,600 k-points, bands at 213 k-points, spin-polarised): 60 s on 4 vCPUs (Intel Xeon 6975P-C).", "Together these used 57 vCPU-minutes."]}}